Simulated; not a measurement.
{"formula": "Sr3Ta2O8", "space_group": "C2/c", "property": "surface energy and band edges", "of": {"face": "(0 0 1)", "termination": "half a plane of Sr, with O at 0.16 Å, O at 0.74 Å, Ta at 1.06 Å, O at 1.34 Å, O at 1.78 Å, Sr at 2.19 Å, O at 2.61 Å, O at 3.04 Å, Ta at 3.32 Å, O at 3.64 Å, O at 4.22 Å, 2 Sr at 4.41 Å and O at 4.59 Å beneath it as cut"}, "method": {"name": "r²SCAN on a slab, with HSE06 for the band edges that are marked so", "program": "dft", "known_error": "In our tests on ten faces, ionisation energies were on average 0.4 eV off in HSE06 and 0.8 in r²SCAN, and up to 1.1 and 1.7 too low (MgO), and seven faces' affinities 0.3 and 0.4 eV off on average, and up to 0.9 and 1.2; the surface energy is untested."}, "notes": ["The band edges are the crystal's own, and leave out the face's states in the gap.", "The cut leaves half of one plane on each side, and a face that ends in a whole plane can have very different values.", "The cut breaks 17.8 Sr–O (2.51 to 2.57 Å) and 4.5 Ta–O (2.12 Å) bonds per nm², for the two new faces together.", "The slab is bare and stoichiometric. A learned potential (PET-OMat) chose its cut and starting positions, from which r²SCAN relaxed it, with its middle held. A reconstruction may have been missed.", "The values leave out spin–orbit coupling.", "The remaining notes are on the crystal's structure and ground state.", "In a wide-gap oxide of Ti, V, Nb, Ta, Mo or W, the gap in r²SCAN is typically 0 to 15% below the measured edge of absorption, by our tests."], "caution": "Some of these results are doubtful; see the notes after them.", "structure": {"cell": {"a": 9.883, "b": 9.081, "c": 9.608, "beta": 112.71}, "sites": [["Sr", "4e", 0, 0.2392, 0.25], ["Sr", "8f", 0.1845, 0.0535, 0.0028], ["Ta", "8f", 0.0669, 0.3571, 0.6227], ["O", "8f", -0.0468, 0.4498, 0.0867], ["O", "8f", 0.0554, 0.1774, 0.521], ["O", "8f", 0.1199, 0.2914, 0.846], ["O", "8f", 0.231, 0.0882, 0.2969]], "relaxed_in": "r²SCAN", "starting_structure": "a calculated one from the Materials Project", "slab": {"atoms": 78, "thickness_A": 26.6, "surface_cell": {"a": 6.71, "b": 6.71, "gamma": 94.8}}}, "values": {"surface_energy_J_per_m2": 0.91, "ionisation_energy_eV": 6.13, "electron_affinity_eV": 1.67, "ionisation_energy_hse06_eV": 6.97, "electron_affinity_hse06_eV": 1.36, "gap_at_face_eV": 4.26, "filled_surface_states_above_valence_top_eV": 0.2, "tensile_surface_stress_averaged_over_directions_N_per_m": 0.7, "outer_atoms_move_out_from_slab_middle_A": {"Sr": -0.45}}, "ground_state": {"method": "r²SCAN", "program": "dft", "energy_above_hull_meV_per_atom": 68, "magnetic_order": "none"}, "notes_on_the_results": {"notes": ["Relaxing moves Sr atoms by up to 1.1 Å, so the values are of a face that has rearranged, and may no longer end as it was cut.", "Another cut of this face gives 0.79 J/m², as the mean of its two sides.", "The remaining notes are on the crystal's structure and ground state.", "The crystal's relaxation moved far from the starting structure."]}, "run_times": {"this_property": ["The learned potential PET-OMat, first guess at the structure, which DFT may not use (26 atoms): 14 s on 4 vCPUs (Intel Xeon).", "The learned potential PET-OMat, screening and relaxations of candidate slabs, 4 runs: from 3.0 min (at most 128 atoms, 1 face) to 16 min (at most 128 atoms, 15 faces) on 16 vCPUs (AMD EPYC), summing to 32 min.", "r²SCAN relaxation in a fixed cell, 2 runs (52 atoms, 6 k-points, cell with vacuum): 74 s (6 steps) and 5.5 min (7 steps) on 4 vCPUs (AMD EPYC).", "r²SCAN relaxation in a fixed cell, 6 runs (cell with vacuum): from 26 s (52 atoms, 9 k-points, 6 steps) to 3.7 min (156 atoms, 6 k-points, 7 steps) on 16 vCPUs, summing to 7.6 min.", "r²SCAN single point, 5 runs: from 12 s (26 atoms, 24 k-points) to 81 s (52 atoms, 9 k-points, cell with vacuum) on 4 vCPUs, summing to 3.2 min.", "r²SCAN single point, 12 runs: from 10 s (52 atoms, 4 k-points, cell with vacuum) to 2.2 min (156 atoms, 6 k-points, cell with vacuum) on 16 vCPUs (AMD EPYC), summing to 8.5 min.", "r²SCAN single point with band energies, 4 runs (cell with vacuum): from 58 s (78 atoms, 9 k-points, bands at 20 k-points) to 6.0 min (156 atoms, 6 k-points, bands at 17 k-points) on 16 vCPUs (AMD EPYC), summing to 8.9 min.", "r²SCAN single point with band energies, 2 runs (26 atoms, bands at 1 k-point): 11 s (12 k-points) and 11 s (18 k-points) on 4 vCPUs (AMD EPYC).", "HSE06 single point with band energies (26 atoms, 12 k-points, bands at 1 k-point): 16 s on 16 vCPUs (AMD EPYC).", "HSE06 single point, 4 runs (cell with vacuum): from 39 s (52 atoms, 4 k-points) to 2.4 min (104 atoms, 2 k-points) on 16 vCPUs (AMD EPYC), summing to 5.0 min.", "Together these used 17 vCPU-hours.", "These runs were for 4 cuts of its faces together."]}}